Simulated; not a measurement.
{"formula": "Ti3SiN", "space_group": "Cmcm", "property": "Bader charges", "method": {"name": "r²SCAN, with Bader's analysis of the density", "program": "our DFT code", "known_error": "In our tests on over 100 crystals, our DFT code's and VASP's mean charges of an element differed by 0.01 e in the median, and by about 0.3 e at most, in perchlorates, where our DFT code's match a calculation with all the electrons."}, "notes": ["Sites are numbered by element in the order of the structure's list, and are given only where an element's atoms differ by 0.05 e or more.", "A Bader charge is not an oxidation state: in a salt it's usually smaller, and in an alloy it also counts how the atoms share the space.", "Our own script averages the atoms' charges, and gives any maximum of the density on a bond between two like atoms of a non-metal or metalloid to those atoms.", "Electrons between the atoms, as in an electride, count as an atom's unless the density has a maximum there."], "values": {"mean_charges_e": {"Ti": 1.26, "Si": -1.88, "N": -1.89}, "charges_of_unlike_sites_e": {"Ti1": 1.19, "Ti2": 1.3}, "mean_basin_volumes_Å3": {"Ti": 10.5, "Si": 22.0, "N": 11.4}}, "structure": {"cell": {"a": 3.123, "b": 10.369, "c": 8.037}, "sites": [["Ti", "4c", 0, 0.0503, 0.25], ["Ti", "8f", 0, 0.37, 0.0483], ["Si", "4c", 0, 0.7458, 0.25], ["N", "4a", 0, 0, 0]], "relaxed_in": "r²SCAN", "starting_structure": "a calculated one, made by putting other elements into a structure from the Materials Project or the Crystallography Open Database and relaxing it with the learned potential PET-OMat"}, "ground_state": {"method": "r²SCAN", "program": "our DFT code", "energy_above_hull_meV_per_atom": 0, "magnetic_order": "none"}, "run_times": {"this_property": ["Our DFT code, r²SCAN single point with Bader charges (10 atoms, 648 k-points): 22 s on 4 vCPUs (AMD EPYC)."]}}